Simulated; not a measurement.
{"step": "C2H5* → CH3* + CH2*", "face": "CoSi₂(110)", "about": "Part of a network of reactions for the thermal atomic layer deposition of CoSi2 on itself. The slab was cut from the crystal at rev-vdW-DF2's lattice (a = 5.349 Å), and is 7.6 Å thick, with its lowest 60% of atoms held and Co and Si outermost. In rev-vdW-DF2 its surface energy is 16% above that of the lowest face that was tried, (111), at chemical potentials midway between those of the film's equilibria with its two neighbouring solids. In rev-vdW-DF2's tests of this slab with Cl, CO and an adatom, a finer k-mesh than the energies' moved an energy of adsorption by up to 0.03 eV (1.8%), a wider cell (where the site was the same) by 0.02 eV (1.3%), and more held layers by 0.03 eV (1.8%), where the percentages are of those energies' mean size.", "method": "Plane-wave PAW DFT in our DFT code. rev-vdW-DF2 made the structures and vibrations, from starts that learned potentials proposed, and r²SCAN+rVV10, optB88-vdW and RPBE are single points on those structures. optB88-vdW is close kin to rev-vdW-DF2, so their agreement shows little, and RPBE has no dispersion, so it binds large fragments too weakly. A star marks what is adsorbed. Each fragment is alone in its cell on a clean face, where a film that grows is crowded and rough. Energies are electronic, with no zero-point energy unless they say so. The slab is Co30Si60, with its lowest 54 atoms held, in a cell of 1.21 nm² by 25 Å, with a dipole correction. Its k-mesh is 2×2 shifted for structures and 3×3 shifted for energies, which are extrapolated from a Gaussian smearing of 0.2 eV. Each energy had a search for lower electronic states. rev-vdW-DF2's also tested for a magnet, and the other methods have spin only where it found one. Wavenumbers are with the slab held still, so by the reduced mass the stretch of a bond to one of its atoms is too low, by up to about half where that atom is much the lighter. Reactants and products are each at their lowest found, and apart, from runs that aren't among those timed here. Atoms count as bonded within 1.22 times the sum of their covalent radii plus 0.1 Å, and hollows of different stacking aren't told apart.", "search": "The learned potential PET-MAD began 18 scans and 40 guesses with the bonds half made, and refined the lowest, which it also tried at 24 other places. Another learned potential climbed from 32 copies of the lowest tops. DFT tried 1 of the lowest paths, and a lower one may exist. Moves between sites and conformers are taken to be faster than the step. One calculator jumped between all these structures, which is the likely cause of any warning on its trajectory's energy.", "known_errors": ["Against 15 barriers of small molecules on Ru, Rh, Ir and NiAl, derived from measurements (three are those of functionals that match molecular beams, one of them RPBE), the mean absolute error was 0.41 eV (46% of the mean size) in rev-vdW-DF2, 0.50 (55%) in r²SCAN+rVV10, 0.35 (39%) in optB88-vdW and 0.16 (18%) in RPBE. On average rev-vdW-DF2 put the 7 from the gas 0.56 eV (77%) too low, the 5 splittings on the surface 0.29 eV (31%) too low and the 3 recombinations 0.28 eV (22%) too high. In rev-vdW-DF2, 29 differences between them of over 0.2 eV (0.87 on average) were 58% off, and 86% had the right sign. So rev-vdW-DF2 missed our pass mark (0.2 eV and 25%, with differences under 50% off and 85% right in sign). RPBE met it. Trends between faces are barely tested. No measured case had a halogen, a precursor or a large ligand, or was on Mo or a silicide.", "A random 162 steps were searched again on PET-MAD alone, about three times as hard and from another seed. In rev-vdW-DF2 its top was over 0.1 eV lower (about 14% of a typical barrier) in 24, and that much higher in 11. Only 10 of the lower ones were converged saddles that lead to the products, and those were at most 0.5 eV lower.", "As a test of the program alone, VASP made r²SCAN+rVV10 single points on the same structures for 1099 steps of smaller fragments without spin. Its barriers differed from our DFT code's by a mean 0.004 eV (0.6% of their mean size), and by at most 0.03."], "outcome": "The top is a saddle that was converged on DFT's forces, with a negative curvature along its mode. DFT relaxations from its two sides gave the structures before and after it. Those could stop at 0.05 eV/Å, so either may be a shelf and no true minimum.", "top_above_the_reactants_eV": {"rev-vdW-DF2": 1.42, "r²SCAN+rVV10": 1.42, "optB88-vdW": 1.5, "RPBE": 1.52, "range": "0.10 eV, 7% of their mean size (0.08 eV without RPBE)"}, "reaction_energy_eV": {"rev-vdW-DF2": -0.23, "r²SCAN+rVV10": -0.39, "optB88-vdW": -0.21, "RPBE": -0.12, "range": "0.27 eV, 114% of their mean size (0.18 eV without RPBE)", "signs": "agree"}, "rates": {"about": "By transition-state theory, at kT/h over the highest in free energy of the top and the two sides, with no tunnelling, diffusion or count of equivalent paths. Where two fragments meet, a constant is per site, and is to be multiplied by both coverages. The adsorbate's atoms vibrate harmonically on a rigid slab, with imaginary modes and those under 50 cm⁻¹ raised to that, which understates the entropy of what is loosely bound.", "°C": [200, 300, 400], "forward": {"rev-vdW-DF2_zero_point_change_to_the_top_eV": -0.09, "rev-vdW-DF2_prefactor_over_the_top_at_300_°C_per_s": "3.1e+12", "log10_rate_constant_per_s": {"rev-vdW-DF2": [-1.8, 0.8, 2.6], "r²SCAN+rVV10": [-1.8, 0.8, 2.6], "optB88-vdW": [-2.7, 0.0, 1.9], "RPBE": [-2.9, -0.1, 1.8], "range": [1.1, 0.9, 0.8], "range_without_RPBE": [0.9, 0.8, 0.7]}}, "backward": {"rev-vdW-DF2_zero_point_change_to_the_top_eV": 0.0, "rev-vdW-DF2_prefactor_over_the_top_at_300_°C_per_s": "6.4e+12", "log10_rate_constant_per_s": {"rev-vdW-DF2": [-4.8, -1.7, 0.5], "r²SCAN+rVV10": [-6.5, -3.1, -0.7], "optB88-vdW": [-5.5, -2.3, 0.0], "RPBE": [-4.7, -1.6, 0.6], "range": [1.8, 1.5, 1.3], "range_without_RPBE": [1.7, 1.4, 1.2]}}}, "in_rev-vdW-DF2": {"apart": {"C2H5*": "C to 1 Si", "CH2*": "C to 2 Si", "CH3*": "C to 1 Si"}, "along_the_path": {"before": {"eV_against_the_top_on_the_structures_mesh": -1.44, "parting_C1–C4_Å": 1.53, "bonded": "C to 1 Si"}, "top": {"eV_against_the_top_on_the_structures_mesh": 0.0, "parting_C1–C4_Å": 2.07, "bonded": "C to 1 Co and 1 Si; C to 1 Co"}, "after": {"eV_against_the_top_on_the_structures_mesh": -1.29, "parting_C1–C4_Å": 3.02, "bonded": "C to 1 Co and 1 Si (×2)"}}, "at_the_top": {"bonds_to_the_slab_Å": {"C1–Si(s)": [1.9], "C1–Co(s)": [2.06], "C4–Co(s)": [2.13]}, "own_bonds_Å": {"C1–H2": 1.1, "C1–H3": 1.1, "C4–H5": 1.09, "C4–H6": 1.1, "C4–H7": 1.09}, "bader_charge_e": -0.76, "bader_charges_e": {"C1": -0.77, "H2": 0.04, "H3": 0.05, "C4": -0.16, "H5": 0.03, "H6": 0.03, "H7": 0.02}, "work_function_eV": {"clean": 5.09, "with_it": 4.72}, "d_band_centre_of_the_bonded_atoms_when_clean_eV": -1.17, "largest_move_of_a_slab_atom_Å": 0.32, "wavenumbers_cm-1": "485i 99 146 205 277 347 506 684 699 810 933 1029 1170 1344 1384 1397 2909 2980 3019 3052 3080", "structure_Å": "C1 0.00 0.00 1.56; H2 -1.04 0.26 1.77; H3 0.42 -0.58 2.38; C4 1.10 1.52 2.43; H5 0.24 1.70 3.08; H6 1.58 2.49 2.21; H7 1.84 0.87 2.91; Co(s) 0.94 1.35 0.31; Si(s) 0.39 -0.98 -0.03"}}, "run_times": ["a search for a fragment's poses with the learned potential PET-MAD (97 atoms): 341 s on 16 vCPUs (Intel Xeon).", "a search for a step's saddles with the learned potential PET-MAD (97 atoms): 2,373 s on 16 vCPUs (AMD EPYC).", "rev-vdW-DF2 search for a saddle and its ends in our DFT code, with the learned potential PET-MAD choosing the steps (97 atoms): 689 s on 16 vCPUs (Intel Xeon).", "rev-vdW-DF2 relaxation of a slab in our DFT code (90 atoms): 25 s on 16 vCPUs (AMD EPYC).", "rev-vdW-DF2 single point on a slab in our DFT code, with a search for lower electronic states, 3 runs (90 to 97 atoms): 59 to 470 s each on 16 vCPUs (AMD EPYC, Intel Xeon).", "r²SCAN+rVV10 single point on a slab in our DFT code, with a search for lower electronic states, 2 runs (90 to 97 atoms): 132 to 368 s each on 16 vCPUs (AMD EPYC, Intel Xeon).", "optB88-vdW single point on a slab in our DFT code, with a search for lower electronic states, 2 runs (90 to 97 atoms): 84 to 154 s each on 16 vCPUs (AMD EPYC, Intel Xeon).", "RPBE single point on a slab in our DFT code, with a search for lower electronic states, 2 runs (90 to 97 atoms): 38 to 44 s each on 16 vCPUs (AMD EPYC, Intel Xeon).", "searches for saddles and their ends with a learned potential, and not DFT (97 atoms): 23 s on one shared H100.", "rev-vdW-DF2 force constants of an adsorbate by finite differences in our DFT code, 2 runs (97 atoms): 294 to 361 s each on 16 vCPUs (AMD EPYC)."]}